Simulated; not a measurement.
{"material": "P6₃/mmc Nb₄AlC₃(0001) on Pnma GeSe(100)", "family": "metals on semiconductors and insulators", "design": {"substrate": "GeSe", "film": "Nb4AlC3", "fit": 1}, "method": "One abrupt interface between two stoichiometric slabs in vacuum, at 0 K, with the film strained to the substrate. Indices are on the axes of each space group's standard setting. Each crystal was relaxed beforehand in r²SCAN+rVV10 in VASP. The learned potential PET-MAD ranked its faces and endings, and with D3 chose the arrangement, and but for magnetic metals and some other magnets set the film's thinning and inner displacements and each slab's far face, which DFT holds as they are. r²SCAN+rVV10 in our DFT code (PAW, 480 eV, dipole correction) relaxed up to 6 Å on each side of the interface, and the same atoms of each slab alone, for up to three pairs of endings. The values are those of the pair with the highest work of separation less the cost of its two cuts, which is the potential's less what the bare slabs gain in DFT. Band edges are those of the unstrained bulk crystals in HSE06, plus any spin–orbit shift from r²SCAN in VASP, lined up by the atoms' potentials in each slab's middle, and followed to the interface along any field there.", "check_against_measurements": {"summary": "The barriers were compared with published measurements on 249 pairs, whatever face was measured and with a pair's two barriers related by its measured gap, and were 0.45 eV off for electrons and 0.53 for holes (root mean square), with the largest misses on wide gaps. Their differences between two substrates under one metal beat predicting none, though for electrons only narrowly without the gaps of over 5 eV, but those between two metals on one substrate didn't: they were 0.44 eV off against 0.38, though 70% of those measured at 0.2 eV or more had the right sign. The works were compared with those of 62 pairs, mostly from liquid drops on ceramics or glass and then raised by 28% (the median by which the solid metals' calculated surface energies exceed their liquids' measured surface tensions), and were 0.76 J/m² too high on average, most of all on nitrides, SiC and diamond, and their differences were worse than predicting none (1.04 against 0.54 J/m²). The dipole is unchecked. Where two metals' barriers were calculated to differ by 0.65 eV or more, the measured difference was typically a third of that, so a ranking of metals is the calculation's, and may not hold in real contacts. The 25 electron barriers that were calculated at 0.6 eV or less, with 1.5 eV or more for holes, were 0.5 eV too low on average. About a fifth of the library was added after this comparison: most of its magnets, ordered alloys and semimetals, every crystal of over 24 atoms, and those with Pr, Nd or a noble gas. Eleven electron barriers with those metals, seven of them Cr's, were then 0.77 eV off, or 0.43 without Cr on BN, which was 2.2 eV too low. Three more were stopped unfinished.", "properties": {"electron barrier": {"bar": "missed, with an error in a change of substrate of 0.63 eV, against a bar of 0.40 and 1.31 for predicting no change", "least_change_taken_as_resolved": "0.65 eV"}, "hole barrier": {"bar": "missed, with an error in a change of substrate of 0.80 eV, against a bar of 0.40 and 1.71 for predicting no change", "least_change_taken_as_resolved": "0.8 eV"}}, "failed": {"a barrier's change between two metals on one substrate": "an error of 0.44 eV, against a bar of 0.40 and 0.38 for predicting no change", "work of separation": "an error in a change of 1.04 J/m², against a bar of 0.45 and 0.54 for predicting no change"}}, "known_limit": "Against measurements of liquid metals on crystals with a gap, this method's works of separation did worse than predicting no change. They are those of ideal, clean faces, and can be many times the measured ones, above all on diamond, SiC and nitrides.", "warnings": ["Nothing tests how far the two crystals would react in time, or whether this interface could be grown. Other faces, endings or oxygen contents can give very different values."], "caution": "Some of these results are doubtful; see the notes after them.", "substrate": {"formula": "GeSe", "space_group": "Pnma", "lattice_lengths_A": [10.904, 3.785, 4.571], "face": "(100)", "cells_in_the_ending": 1, "outer_planes_before_relaxing": "GeSe, GeSe at 2.6 Å", "on_the_relaxed_bare_face": "each element's outermost atom lies at a depth of 0.0 Å for Ge and 0.2 Å for Se", "hse06_gap_eV": 1.33, "r2scan_rvv10_gap_without_spin_orbit_coupling_eV": 1.04, "spin_orbit_coupling_included": true, "bare_ionisation_energy_eV": 4.96, "bare_electron_affinity_eV": 3.63}, "film": {"formula": "Nb4AlC3", "space_group": "P6_3/mmc", "lattice_lengths_A": [3.135, 3.135, 24.262], "face": "(0001)", "cells_in_the_ending": 1, "outer_planes_before_relaxing": "Nb, C at 1.2 Å, Nb at 2.5 Å", "on_the_relaxed_bare_face": "each element's outermost atom lies at a depth of 0.0 Å for Nb, 1.1 Å for C and 9.7 Å for Al", "note": "The lattice lengths are the unstrained crystal's, and the bare levels the strained film's.", "bare_work_function_eV": 4.58}, "fit": "12 cells of Nb₄AlC₃(0001) on 6 of GeSe(100), with [1-210] along [001], in 103.8 Å² and 216 atoms; the film is strained by +4.6% and −2.8% in the plane and −0.4% along its normal", "values": {"electron_barrier_eV": 0.21, "hole_barrier_eV": 1.12, "work_of_separation_J_per_m2": 2.27, "shortest_distance_across_A": 2.62, "interface_dipole_eV": 0.74}, "standard_errors": {"electron_barrier_eV": 0.2, "hole_barrier_eV": 0.2, "interface_dipole_eV": 0.2}, "definitions": {"electron_barrier_eV": "The substrate's conduction edge less the Fermi level.", "hole_barrier_eV": "The Fermi level less the substrate's valence edge.", "work_of_separation_J_per_m2": "The energy to part the interface into two relaxed slabs, with the film still strained.", "shortest_distance_across_A": "The shortest distance between an atom of the substrate and one of the film.", "interface_dipole_eV": "How far joining raises the film's levels against the substrate's, from where a common vacuum level puts them.", "standard_errors": "Rough allowances for tied endings, a field in a slab, charge in r²SCAN's bands or a semimetal's gap on the k-mesh. They aren't statistical, and leave out the method's own error."}, "search": ["the learned potential PET-MAD, with D3's dispersion, relaxed 32 placings of 2 pairs of endings, and has a work of separation of 2.65 J/m² for this one", "GeSe ends, before relaxing and in one cell of its face, in GeSe, GeSe at 2.6 Å", "Nb₄AlC₃ ends, before relaxing and in one cell of its face, in Nb, C at 1.2 Å, Nb at 2.5 Å"], "other_endings": ["in the same DFT with Nb₄AlC₃ ending in Al, Nb at 2.3 Å, which ranks 0.87 J/m² behind: electron barrier 0.13 eV, hole barrier 1.20 eV, dipole +0.64 eV and work of separation 1.46 J/m², with a bare work function of 4.40 eV for Nb₄AlC₃ and Al–Se nearest across (its joined cell's furthest atom, of Ge, moved 1.41 Å; less sure, for charge in r²SCAN's own bands, a rearranged joined cell and the start of a reaction or of mixing)"], "bonding": "shortest distance across 2.62 Å (Nb–Se, the film's atom first); contacts within 1.17 times their covalent radii and 0.7 Å of both atoms' shortest: Nb–Se 13.5 per nm² at 2.62–2.88 Å, Nb–Ge 15.4 per nm² at 2.64–3.19 Å", "structure": {"cell_A": [[0.0, 9.142, 0.0], [-11.356, 0.0, 0.0], [0.0, 0.0, 50.4]], "symbols": "Ge Se Se Ge Ge Se Se Ge Ge Se Se Ge Ge Se Se Ge Ge Se Se Ge Ge Se Se Ge Ge Se Se Ge Ge Se Se Ge Ge Se Se Ge Ge Se Se Ge Ge Se Se Ge Ge Se Se Ge Ge Se Se Ge Ge Se Se Ge Ge Se Se Ge Ge Se Se Ge Ge Se Se Ge Ge Se Se Ge Ge Se Se Ge Ge Se Se Ge Ge Se Se Ge Ge Se Se Ge Ge Se Se Ge Ge Se Se Ge Ge Se Se Ge Ge Se Se Ge Ge Se Se Ge Ge Se Se Ge Ge Se Se Ge Ge Se Se Ge Al Nb C Nb C Nb C Nb Al Nb C Nb C Nb C Nb Al Nb C Nb C Nb C Nb Al Nb C Nb C Nb C Nb Al Nb C Nb C Nb C Nb Al Nb C Nb C Nb C Nb Al Nb C Nb C Nb C Nb Al Nb C Nb C Nb C Nb Al Nb C Nb C Nb C Nb Al Nb C Nb C Nb C Nb Al Nb C Nb C Nb C Nb Al Nb C Nb C Nb C Nb", "substrate_atoms": 120, "positions_from_the_learned_potential_A": [[-4.74, 2.82, 6.93], [-6.63, 4.54, 7.15], [-4.73, 2.26, 9.41], [-6.63, 0.55, 9.62], [-4.73, 4.04, 12.45], [-6.62, 2.34, 12.72], [-4.73, 0.05, 14.95], [-6.62, 1.75, 15.22], [-4.73, 2.82, 17.9], [-6.62, 4.52, 18.17], [-4.73, 2.23, 20.4], [-6.62, 0.53, 20.67], [-4.73, 4.04, 23.36], [-6.62, 2.34, 23.62], [-4.73, 0.05, 25.85], [-6.62, 1.75, 26.12], [-4.54, 2.94, 28.98], [-6.55, 4.55, 29.2], [-4.34, 2.42, 31.71], [-7.03, 0.33, 31.6], [-4.74, 7.39, 6.93], [-6.63, 9.11, 7.15], [-4.73, 6.83, 9.41], [-6.63, 5.12, 9.62], [-4.73, 8.61, 12.45], [-6.62, 6.91, 12.72], [-4.73, 4.62, 14.95], [-6.62, 6.33, 15.22], [-4.73, 7.39, 17.9], [-6.62, 9.09, 18.17], [-4.73, 6.81, 20.4], [-6.62, 5.1, 20.67], [-4.73, 8.61, 23.36], [-6.62, 6.91, 23.62], [-4.73, 4.62, 25.85], [-6.62, 6.33, 26.12], [-4.78, 7.51, 29.11], [-6.62, 0.17, 29.18], [-5.17, 6.96, 31.75], [-7.05, 4.38, 31.61], [-0.95, 2.82, 6.93], [-2.84, 4.54, 7.15], [-0.95, 2.26, 9.41], [-2.84, 0.55, 9.62], [-0.95, 4.04, 12.45], [-2.84, 2.34, 12.72], [-0.95, 0.05, 14.95], [-2.84, 1.75, 15.22], [-0.95, 2.82, 17.9], [-2.84, 4.52, 18.17], [-0.95, 2.23, 20.4], [-2.84, 0.53, 20.67], [-0.95, 4.04, 23.36], [-2.84, 2.34, 23.62], [-0.95, 0.05, 25.85], [-2.84, 1.75, 26.12], [-0.96, 3.2, 28.2], [-2.78, 4.74, 29.16], [-0.48, 2.31, 30.86], [-1.87, 0.52, 31.65], [-0.95, 7.39, 6.93], [-2.84, 9.11, 7.15], [-0.95, 6.83, 9.41], [-2.84, 5.12, 9.62], [-0.95, 8.61, 12.45], [-2.84, 6.91, 12.72], [-0.95, 4.62, 14.95], [-2.84, 6.33, 15.22], [-0.95, 7.39, 17.9], [-2.84, 9.09, 18.17], [-0.95, 6.81, 20.4], [-2.84, 5.1, 20.67], [-0.95, 8.61, 23.36], [-2.84, 6.91, 23.62], [-0.95, 4.62, 25.85], [-2.84, 6.33, 26.12], [-0.99, 7.77, 28.22], [-2.85, 0.0, 29.2], [-1.62, 6.94, 31.68], [-1.79, 4.17, 31.65], [-8.52, 2.82, 6.93], [-10.41, 4.54, 7.15], [-8.52, 2.26, 9.41], [-10.41, 0.55, 9.62], [-8.52, 4.04, 12.45], [-10.41, 2.34, 12.72], [-8.52, 0.05, 14.95], [-10.41, 1.75, 15.22], [-8.52, 2.82, 17.9], [-10.41, 4.52, 18.17], [-8.52, 2.23, 20.4], [-10.41, 0.53, 20.67], [-8.52, 4.04, 23.36], [-10.41, 2.34, 23.62], [-8.52, 0.05, 25.85], [-10.41, 1.75, 26.12], [-8.56, 3.17, 28.19], [-10.42, 4.7, 28.93], [-8.43, 2.35, 31.42], [-10.16, 8.76, 31.63], [-8.52, 7.39, 6.93], [-10.41, 9.11, 7.15], [-8.52, 6.83, 9.41], [-10.41, 5.12, 9.62], [-8.52, 8.61, 12.45], [-10.41, 6.91, 12.72], [-8.52, 4.62, 14.95], [-10.41, 6.33, 15.22], [-8.52, 7.39, 17.9], [-10.41, 9.09, 18.17], [-8.52, 6.81, 20.4], [-10.41, 5.1, 20.67], [-8.52, 8.61, 23.36], [-10.41, 6.91, 23.62], [-8.52, 4.62, 25.85], [-10.41, 6.33, 26.12], [-8.6, 7.76, 28.27], [-10.43, 0.18, 28.97], [-8.84, 6.88, 30.96], [-10.21, 5.03, 31.64], [-2.25, 5.41, 43.47], [-3.24, 6.94, 41.27], [-4.2, 5.41, 40.1], [-2.32, 5.41, 38.8], [-3.29, 6.93, 37.48], [-4.26, 5.4, 36.15], [-2.41, 5.43, 34.85], [-3.36, 6.95, 33.67], [-7.93, 5.41, 43.47], [-8.91, 6.94, 41.27], [-9.88, 5.41, 40.1], [-8.0, 5.41, 38.8], [-8.98, 6.93, 37.48], [-9.95, 5.4, 36.16], [-8.08, 5.41, 34.85], [-9.07, 6.93, 33.69], [-10.77, 3.89, 43.47], [-0.4, 5.41, 41.27], [-1.36, 3.89, 40.1], [-10.84, 3.89, 38.8], [-0.45, 5.41, 37.48], [-1.41, 3.9, 36.13], [-10.91, 3.87, 34.83], [-0.52, 5.44, 33.66], [-2.25, 2.37, 43.47], [-3.24, 3.89, 41.27], [-4.2, 2.37, 40.1], [-2.32, 2.37, 38.8], [-3.28, 3.88, 37.48], [-4.29, 2.37, 36.17], [-2.38, 2.37, 34.86], [-3.35, 3.86, 33.7], [-5.09, 3.89, 43.47], [-6.08, 5.41, 41.27], [-7.04, 3.89, 40.1], [-5.16, 3.89, 38.8], [-6.13, 5.41, 37.48], [-7.11, 3.87, 36.16], [-5.27, 3.87, 34.83], [-6.2, 5.44, 33.72], [-7.93, 2.37, 43.47], [-8.91, 3.89, 41.27], [-9.88, 2.37, 40.1], [-8.0, 2.37, 38.8], [-8.97, 3.88, 37.48], [-9.93, 2.36, 36.13], [-8.03, 2.36, 34.83], [-9.02, 3.88, 33.67], [-10.77, 0.84, 43.47], [-0.4, 2.37, 41.27], [-1.36, 0.84, 40.1], [-10.84, 0.84, 38.8], [-0.45, 2.36, 37.47], [-1.42, 0.82, 36.13], [-10.9, 0.85, 34.82], [-0.53, 2.36, 33.67], [-2.25, 8.46, 43.47], [-3.24, 0.84, 41.27], [-4.2, 8.46, 40.1], [-2.32, 8.46, 38.8], [-3.28, 0.85, 37.48], [-4.26, 8.48, 36.16], [-2.41, 8.45, 34.84], [-3.37, 0.88, 33.7], [-5.09, 0.84, 43.47], [-6.08, 2.37, 41.27], [-7.04, 0.84, 40.1], [-5.16, 0.84, 38.8], [-6.13, 2.36, 37.49], [-7.12, 0.85, 36.16], [-5.27, 0.86, 34.84], [-6.17, 2.37, 33.58], [-7.93, 8.46, 43.47], [-8.91, 0.84, 41.27], [-9.88, 8.46, 40.1], [-8.0, 8.46, 38.8], [-8.98, 0.84, 37.48], [-9.95, 8.47, 36.16], [-8.09, 8.45, 34.85], [-9.02, 0.83, 33.66], [-10.77, 6.94, 43.47], [-0.4, 8.46, 41.27], [-1.36, 6.94, 40.1], [-10.84, 6.94, 38.8], [-0.45, 8.46, 37.49], [-1.42, 6.94, 36.16], [-10.88, 6.93, 34.86], [-0.51, 8.43, 33.65], [-5.09, 6.94, 43.47], [-6.08, 8.46, 41.27], [-7.04, 6.94, 40.1], [-5.16, 6.94, 38.8], [-6.13, 8.46, 37.48], [-7.1, 6.94, 36.16], [-5.2, 6.94, 34.93], [-6.19, 8.44, 33.72]], "relaxed_positions_A": [[-4.74, 2.82, 6.93], [-6.63, 4.54, 7.15], [-4.73, 2.26, 9.41], [-6.63, 0.55, 9.62], [-4.73, 4.04, 12.45], [-6.62, 2.34, 12.72], [-4.73, 0.05, 14.95], [-6.62, 1.75, 15.22], [-4.73, 2.82, 17.9], [-6.62, 4.52, 18.17], [-4.73, 2.23, 20.4], [-6.62, 0.53, 20.67], [-4.73, 4.04, 23.36], [-6.62, 2.34, 23.62], [-4.73, 0.05, 25.85], [-6.62, 1.75, 26.12], [-4.61, 3.07, 29.21], [-6.56, 4.7, 29.18], [-4.45, 2.57, 32.07], [-7.67, -0.24, 31.9], [-4.74, 7.39, 6.93], [-6.63, 9.11, 7.15], [-4.73, 6.83, 9.41], [-6.63, 5.12, 9.62], [-4.73, 8.61, 12.45], [-6.62, 6.91, 12.72], [-4.73, 4.62, 14.95], [-6.62, 6.33, 15.22], [-4.73, 7.39, 17.9], [-6.62, 9.09, 18.17], [-4.73, 6.81, 20.4], [-6.62, 5.1, 20.67], [-4.73, 8.61, 23.36], [-6.62, 6.91, 23.62], [-4.73, 4.62, 25.85], [-6.62, 6.33, 26.12], [-4.83, 7.66, 29.17], [-6.69, 0.17, 29.27], [-5.05, 7.14, 32.09], [-7.38, 5.04, 31.81], [-0.95, 2.82, 6.93], [-2.84, 4.54, 7.15], [-0.95, 2.26, 9.41], [-2.84, 0.55, 9.62], [-0.95, 4.04, 12.45], [-2.84, 2.34, 12.72], [-0.95, 0.05, 14.95], [-2.84, 1.75, 15.22], [-0.95, 2.82, 17.9], [-2.84, 4.52, 18.17], [-0.95, 2.23, 20.4], [-2.84, 0.53, 20.67], [-0.95, 4.04, 23.36], [-2.84, 2.34, 23.62], [-0.95, 0.05, 25.85], [-2.84, 1.75, 26.12], [-0.91, 3.14, 28.52], [-2.74, 4.73, 29.31], [-0.36, 2.33, 31.2], [-2.06, 0.54, 31.88], [-0.95, 7.39, 6.93], [-2.84, 9.11, 7.15], [-0.95, 6.83, 9.41], [-2.84, 5.12, 9.62], [-0.95, 8.61, 12.45], [-2.84, 6.91, 12.72], [-0.95, 4.62, 14.95], [-2.84, 6.33, 15.22], [-0.95, 7.39, 17.9], [-2.84, 9.09, 18.17], [-0.95, 6.81, 20.4], [-2.84, 5.1, 20.67], [-0.95, 8.61, 23.36], [-2.84, 6.91, 23.62], [-0.95, 4.62, 25.85], [-2.84, 6.33, 26.12], [-0.99, 7.85, 28.28], [-2.88, 0.15, 29.18], [-1.46, 7.19, 32.03], [-1.78, 4.32, 31.92], [-8.52, 2.82, 6.93], [-10.41, 4.54, 7.15], [-8.52, 2.26, 9.41], [-10.41, 0.55, 9.62], [-8.52, 4.04, 12.45], [-10.41, 2.34, 12.72], [-8.52, 0.05, 14.95], [-10.41, 1.75, 15.22], [-8.52, 2.82, 17.9], [-10.41, 4.52, 18.17], [-8.52, 2.23, 20.4], [-10.41, 0.53, 20.67], [-8.52, 4.04, 23.36], [-10.41, 2.34, 23.62], [-8.52, 0.05, 25.85], [-10.41, 1.75, 26.12], [-8.48, 3.28, 28.28], [-10.4, 4.76, 28.87], [-8.07, 2.59, 32.02], [-10.24, 9.12, 31.92], [-8.52, 7.39, 6.93], [-10.41, 9.11, 7.15], [-8.52, 6.83, 9.41], [-10.41, 5.12, 9.62], [-8.52, 8.61, 12.45], [-10.41, 6.91, 12.72], [-8.52, 4.62, 14.95], [-10.41, 6.33, 15.22], [-8.52, 7.39, 17.9], [-10.41, 9.09, 18.17], [-8.52, 6.81, 20.4], [-10.41, 5.1, 20.67], [-8.52, 8.61, 23.36], [-10.41, 6.91, 23.62], [-8.52, 4.62, 25.85], [-10.41, 6.33, 26.12], [-8.55, 7.75, 28.49], [-10.43, 0.19, 28.87], [-9.03, 6.9, 31.19], [-10.59, 4.59, 31.92], [-2.26, 5.61, 43.83], [-3.25, 7.13, 41.64], [-4.21, 5.61, 40.47], [-2.33, 5.61, 39.17], [-3.3, 7.14, 37.85], [-4.23, 5.61, 36.49], [-2.39, 5.62, 35.23], [-3.29, 7.15, 34.03], [-7.94, 5.61, 43.83], [-8.93, 7.13, 41.64], [-9.89, 5.61, 40.47], [-8.01, 5.61, 39.17], [-8.98, 7.13, 37.86], [-9.94, 5.62, 36.51], [-8.06, 5.61, 35.24], [-9.01, 7.13, 34.06], [-10.78, 4.09, 43.83], [-0.41, 5.61, 41.64], [-1.37, 4.09, 40.47], [-10.85, 4.09, 39.17], [-0.46, 5.61, 37.85], [-1.43, 4.08, 36.51], [-10.9, 4.06, 35.25], [-0.54, 5.62, 34.11], [-2.26, 2.56, 43.83], [-3.25, 4.09, 41.64], [-4.21, 2.56, 40.47], [-2.33, 2.56, 39.17], [-3.3, 4.08, 37.85], [-4.27, 2.56, 36.52], [-2.35, 2.57, 35.2], [-3.34, 4.03, 34.06], [-5.1, 4.09, 43.83], [-6.09, 5.61, 41.64], [-7.05, 4.09, 40.47], [-5.17, 4.09, 39.17], [-6.13, 5.61, 37.85], [-7.1, 4.09, 36.52], [-5.25, 4.1, 35.21], [-6.17, 5.64, 34.07], [-7.94, 2.56, 43.83], [-8.93, 4.09, 41.64], [-9.89, 2.56, 40.47], [-8.01, 2.56, 39.17], [-8.98, 4.09, 37.86], [-9.94, 2.56, 36.53], [-8.05, 2.57, 35.27], [-9.02, 4.08, 34.08], [-10.78, 1.04, 43.83], [-0.41, 2.56, 41.64], [-1.37, 1.04, 40.47], [-10.85, 1.04, 39.17], [-0.47, 2.56, 37.86], [-1.41, 1.05, 36.49], [-10.88, 1.06, 35.23], [-0.47, 2.56, 34.04], [-2.26, 8.66, 43.83], [-3.25, 1.04, 41.64], [-4.21, 8.66, 40.47], [-2.33, 8.66, 39.17], [-3.3, 1.05, 37.85], [-4.25, 8.66, 36.5], [-2.39, 8.66, 35.22], [-3.37, 1.09, 34.1], [-5.1, 1.04, 43.83], [-6.09, 2.56, 41.64], [-7.05, 1.04, 40.47], [-5.17, 1.04, 39.17], [-6.13, 2.56, 37.85], [-7.08, 1.04, 36.52], [-5.27, 1.03, 35.2], [-6.19, 2.58, 34.03], [-7.94, 8.66, 43.83], [-8.93, 1.04, 41.64], [-9.89, 8.66, 40.47], [-8.01, 8.66, 39.17], [-8.98, 1.04, 37.86], [-9.94, 8.67, 36.52], [-8.06, 8.64, 35.24], [-9.0, 1.04, 34.09], [-10.78, 7.13, 43.83], [-0.41, 8.66, 41.64], [-1.37, 7.13, 40.47], [-10.85, 7.13, 39.17], [-0.46, 8.66, 37.85], [-1.39, 7.14, 36.54], [-10.86, 7.13, 35.22], [-0.47, 8.63, 34.1], [-5.1, 7.13, 43.83], [-6.09, 8.66, 41.64], [-7.05, 7.13, 40.47], [-5.17, 7.13, 39.17], [-6.13, 8.66, 37.85], [-7.1, 7.13, 36.51], [-5.21, 7.14, 35.27], [-6.17, 8.62, 34.05]], "largest_force_eV_per_A": 0.047}, "notes_on_the_results": {"warnings": ["The Fermi level has reached r²SCAN's own conduction band, whose carriers hold it back, so the barriers are less sure. The edges are read just behind the relaxed atoms.", "The joined cell has rearranged, moving an atom of Ge in GeSe by 1.4 Å, and another search could end elsewhere.", "The calculated cell of GeSe differs in shape from its measured one by over 5%, so the fit and the strains may not be the real crystal's."]}, "run_times": ["structure search with the learned potential PET-MAD and D3 (216 atoms): 582 s on 16 vCPUs (AMD EPYC).", "r²SCAN+rVV10 potentials and edges of a bulk crystal in our DFT code (8 atoms): 7 s on 16 vCPUs (AMD EPYC).", "HSE06 band edges of a bulk crystal in our DFT code (8 atoms): 10 s on 16 vCPUs (AMD EPYC).", "r²SCAN+rVV10 relaxation of a slab in our DFT code, 8 runs (96 to 216 atoms): 83 to 4,298 s each on 16 vCPUs (AMD EPYC, Intel Xeon).", "r²SCAN+rVV10 single point of a slab in our DFT code, 2 runs (216 atoms): 375 to 678 s each on 60 vCPUs (AMD EPYC, Intel Xeon).", "r²SCAN+rVV10 single point of a slab in our DFT code, 3 runs (96 to 120 atoms): 98 to 226 s each on 16 vCPUs (AMD EPYC, Intel Xeon)."]}